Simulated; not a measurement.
{"formula": "Sr3CaH4Br4", "space_group": "P4mm", "property": "relaxed structure and formation energy", "method": {"name": "r²SCAN+rVV10", "program": "dft"}, "notes": ["A learned potential took the relaxation's first steps, and DFT finished it. No distortion of lower symmetry was looked for, except any that an order of spins or orbitals brings, so the crystal may be unstable against one.", "The hull is built from a list of measured and predicted phases of these elements, in the same method. Most of those were relaxed by a learned potential and then loosely by DFT, which in a few left the potential's cell as it was.", "The formation energy leaves out zero-point energy, which matters with so much hydrogen.", "A label such as Sr1 counts that element's sites, in the structure's order.", "Our list of phases has no other structure of this formula, so none was compared.", "The gap in r²SCAN+rVV10 is typically 20 to 30% too narrow, by our tests."], "values": {"formation_energy_eV_per_atom": -1.603, "energy_above_hull_meV_per_atom": 11, "cohesive_energy_eV_per_atom": 3.55, "band_gap_eV": 4.16, "gap_is_direct": true, "least_direct_gap_eV": 4.16, "density_g_per_cm3": 4.2, "volume_Å3_per_atom": 20.65, "magnetic_order": "none", "dimensions_of_bonding": 3, "is_polar": true, "nearest_neighbours_Å": {"Ca–H": 2.41, "Sr–H": 2.48, "Ca–Br": 3.13, "Sr–Br": 3.16}, "neighbours": {"Sr1, Sr2 and Sr3": "4 H at 2.48 to 2.49 Å and 5 Br at 3.16 to 3.44 Å [more Br from 3.72 Å]", "Ca": "4 H at 2.41 Å and 5 Br (4 at 3.13 and 1 at 3.29 Å) [1 more Br at 3.79 Å]", "H1": "2 Ca at 2.41 Å and 2 Sr at 2.48 Å", "H2": "4 Sr at 2.49 Å", "Br1": "4 Ca at 3.13 Å and 1 Sr at 3.36 Å", "Br2 and Br4": "5 Sr at 3.16 to 3.44 Å", "Br3": "4 Sr at 3.16 Å and 1 Ca at 3.29 Å"}, "shortest_distances_of_other_pairs_Å": {"Sr–Ca": 3.91}, "lowest_mixture_of_other_formulas": [{"formula": "SrHBr", "space_group": "P4/nmm", "share_of_atoms": 0.75, "formation_energy_eV_per_atom": -1.634, "structure_is_from": "the Materials Project"}, {"formula": "CaHBr", "space_group": "P4/nmm", "share_of_atoms": 0.25, "formation_energy_eV_per_atom": -1.551, "structure_is_from": "the Materials Project"}], "energy_above_that_mixture_meV_per_atom": 11}, "structure": {"cell": {"a": 4.137, "c": 14.478}, "sites": [["Sr", "1a", 0, 0, 0], ["Sr", "1a", 0, 0, 0.4887], ["Sr", "1b", 0.5, 0.5, 0.6799], ["Ca", "1b", 0.5, 0.5, 0.179], ["H", "2c", 0.5, 0, 0.0942], ["H", "2c", 0.5, 0, 0.5845], ["Br", "1a", 0, 0, 0.2567], ["Br", "1a", 0, 0, 0.7628], ["Br", "1b", 0.5, 0.5, 0.4066], ["Br", "1b", 0.5, 0.5, 0.9172]], "relaxed_in": "r²SCAN+rVV10", "before_relaxation": {"source": "a calculated one, made by putting other elements into a structure from the Materials Project or the Crystallography Open Database and relaxing it with the learned potential PET-OMat", "space_group": "P4mm", "cell": {"a": 4.132, "c": 15.404}, "sites": [["Sr", "1a", 0, 0, 0], ["Sr", "1a", 0, 0, 0.4856], ["Sr", "1b", 0.5, 0.5, 0.6688], ["Ca", "1b", 0.5, 0.5, 0.17], ["H", "2c", 0.5, 0, 0.09], ["H", "2c", 0.5, 0, 0.5776], ["Br", "1a", 0, 0, 0.2478], ["Br", "1a", 0, 0, 0.7523], ["Br", "1b", 0.5, 0.5, 0.4049], ["Br", "1b", 0.5, 0.5, 0.9179]]}}, "notes_on_the_results": {"notes": ["Through their 4 H and 5 Br, Sr1 and Sr2 each share faces with 4 Sr, edges with 4 Sr and 4 Ca, and corners with 4 Sr. Through its 4 H and 5 Br, Sr3 shares faces with 4 Sr, edges with 8 Sr, and corners with 4 Sr. Through its 4 H and 5 Br, Ca shares faces with 4 Ca, edges with 8 Sr, and corners with 4 Ca.", "The crystal's strongest bonds, judged by their lengths, formed layers before its relaxation, and now form a three-dimensional network. A bond that joins them, Sr–Br, has shortened from 3.82 to 3.43 Å.", "The formation energy is relative to fcc Sr (ferromagnetic in r²SCAN+rVV10, unlike the real metal; the moments lower that metal by about 8 meV per Sr atom), fcc Ca, H₂ molecules and solid Br₂.", "No moments survive from a start with parallel spins.", "The band gap is direct, at Γ."], "on_the_method": {"known_error": "On compounds with a large volume per atom in our tests, it missed measured formation enthalpies by 0.06 eV per atom and volumes by 1.7% on average. Its competing phases and elements may have used any of our builds. Put on one zero, their energies agreed within 0.13 meV per atom in nine of ten, but about one magnetic run in fifty ended in another state."}}, "run_times": {"relaxation_and_ground_state": ["The learned potential PET-MAD, first guess at the structure, which DFT may not use (12 atoms): 11 s on 4 vCPUs (Intel Xeon).", "r²SCAN+rVV10 single point, 2 runs (12 atoms): 18 s (32 k-points, spin-polarised) and 24 s (243 k-points) on 4 vCPUs (Intel Xeon).", "r²SCAN+rVV10 relaxation (12 atoms, 32 k-points, 8 steps): 17 s on 4 vCPUs (Intel Xeon).", "r²SCAN+rVV10 single point with band energies, 2 runs (12 atoms, 36 k-points): 10 s (bands at 8 k-points) and 27 s (bands at 42 k-points) on 4 vCPUs (Intel Xeon).", "Together these used 7.1 vCPU-minutes."]}}